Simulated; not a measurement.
{"formula": "Sr2GeSe4", "space_group": "Ama2", "property": "vacancy", "of": {"defect": "Ge vacancy", "ends_as": "Se on Ge's site beside a vacancy of Se", "charge": 0}, "method": {"name": "r²SCAN+rVV10 supercell, relaxed in a fixed cell", "program": "dft", "known_error": "In 25 pure metals the vacancy's energy was 0.3 eV from the measured one on average and up to 1.1 eV off, and five vacancies other than O's in compounds with a gap were 0.2 to 1.1 eV too low; no alloy or metallic compound was checked, and of magnetic compounds only two oxides, whose O vacancies were 0.3 and 0.9 eV too high."}, "notes": ["It is in a supercell of 84 atoms that repeats every 10.5 Å.", "In the compound the chemical potential of Ge is at most its element's, and wherever it is lower, the vacancy costs less by as much.", "Only the neutral defect was calculated, though in a crystal with a gap a charged one may cost less.", "The remaining notes are on the crystal's structure and ground state.", "The gap in r²SCAN+rVV10 is typically 20 to 30% too narrow, by our tests."], "caution": "Some of these results are doubtful; see the notes after them.", "structure": {"cell": {"a": 10.277, "b": 10.537, "c": 7.426}, "sites": [["Sr", "4a", 0, 0, 0], ["Sr", "4b", 0.25, 0.1921, 0.4456], ["Ge", "4b", 0.25, 0.2749, 0.9635], ["Se", "4b", 0.25, 0.0763, 0.8119], ["Se", "4b", 0.25, 0.4312, 0.7342], ["Se", "8c", 0.0605, 0.2828, 0.1435]], "relaxed_in": "r²SCAN+rVV10", "starting_structure": "a measured one from the Crystallography Open Database"}, "values": {"formation_energy_with_its_atom_put_in_its_element_eV": 3.23, "element_as": "Ge (space group Fd-3m)", "change_of_net_moment_muB": 0.0}, "ground_state": {"method": "r²SCAN+rVV10", "program": "dft", "energy_above_hull_meV_per_atom": 0, "magnetic_order": "none"}, "notes_on_the_results": {"notes": ["With no atom moved, it would take 5.93 eV in a run without spin, and perhaps far less with spin.", "Relaxing moves the nearest atoms: 4 Se by between 2.02 Å inwards and 0.37 Å outwards. That counts only the distance from the site, and the whole move is up to 2.72 Å. One Se atom moves into the empty site and leaves its own, so the defect is an antisite beside a vacancy of Se. The distances that shorten by 0.4 Å or more, to under 3.6 Å, are 3 Se–Se from 3.81 to 2.58 Å and 1 Se–Sr from 4.86 to 3.59 Å.", "The crystal's gap in r²SCAN+rVV10 is 2.12 eV, and the vacancy leaves 2.0 electrons in it, about 0.8 eV above the valence band. Further filled levels lie up to about 0.2 eV above the valence band.", "A learned potential (PET-OMat) gave DFT its first guess. It also pushed the atoms around this vacancy to look for other minima, and the lowest that it reached in that way led DFT to a higher form. Nine further starting structures for DFT had a new bond or two between the vacancy's anions, or one anion moved into the empty site. Those gave no clearly lower form. Also relaxed: the same site from a pushed guess, 0.28 eV higher (its largest move is Se's 2.70 Å, its shortest new contact is Se–Se at 2.42 Å and its highest filled level lies about 0.9 eV above the valence band); the same site from the undistorted crystal, 0.34 eV higher (its largest move is Se's 1.01 Å, its shortest new contact is Se–Se at 2.43 Å and its highest filled level lies about 0.7 eV above the valence band); the same site from a starting structure with bonded anions, 0.38 eV higher (its largest move is Se's 1.26 Å, its shortest new contact is Se–Se at 2.41 Å and its highest filled level lies about 0.5 eV above the valence band); the same site from a starting structure with an anion in the empty site, 0.54 eV higher."]}, "run_times": {"this_property": ["The learned potential PET-OMat, relaxations of a supercell with a vacancy (83 atoms, 1 defect position): 69 s on 16 vCPUs (AMD EPYC).", "r²SCAN+rVV10 relaxation in a fixed cell, 13 runs (3 k-points): from 54 s (83 atoms, 6 steps) to 2.9 min (83 atoms, 17 steps) on 16 vCPUs (AMD EPYC), summing to 22 min.", "r²SCAN+rVV10 single point, 26 runs (83 atoms): from 33 s (3 k-points) to 88 s (12 k-points) on 16 vCPUs (AMD EPYC), summing to 25 min.", "r²SCAN+rVV10 single point, 2 runs (14 atoms): 13 s (18 k-points) and 65 s (72 k-points) on 4 vCPUs.", "Together these used 13 vCPU-hours.", "Its runs, timed or not, include those on the perfect crystal, but not any shared ones behind its element's energy."]}}